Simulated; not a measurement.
{"formula": "Mn3Fe2O8", "space_group": "Pmn2_1", "property": "magnetic ordering temperature, exchange couplings and magnons", "method": {"name": "r²SCAN linear response, with a classical Monte Carlo", "program": "The DFT code and UppASD 6.0.2", "known_error": "On insulators it came within a fifth of the measured ordering temperature for 10 of 16 in our first test, but within a quarter for only 3 of 11 in a second, where it gave 0.5 to 5 times the measured one."}, "notes": ["The spins are turned slightly, with all the electrons free to relax, and the energy is mapped on E = −Σ J e·e over pairs of unit vectors, so a positive J favours parallel spins.", "The response is on a k-mesh of 450 points, with 272 empty bands and a smearing of 0.1 eV.", "The response leaves out the U with which the crystal was relaxed.", "The Curie–Weiss temperature is much rougher than an ordering temperature, and can have the wrong sign where couplings compete.", "An element's sites are numbered as they come in the structure.", "The remaining notes are on the crystal's structure and ground state.", "In our tests on oxides, the gap in r²SCAN with a U missed measured ones by 0.5 eV on average, and was about as often too wide as too narrow.", "r²SCAN+U can choose the wrong magnetic order, or give one to a crystal that really has none."], "values": {"curie_temperature_K": null}, "structure": {"cell": {"a": 5.728, "b": 5.139, "c": 9.188}, "sites": [["Mn", "2a", 0, 0.1849, 0], ["Mn", "4b", 0.2434, 0.3213, 0.4947], ["Fe", "2a", 0, 0.8067, 0.6736], ["Fe", "2a", 0, 0.8149, 0.2889], ["O", "2a", 0, 0.1727, 0.3852], ["O", "2a", 0, 0.4534, 0.6119], ["O", "2a", 0, 0.5552, 0.1132], ["O", "2a", 0, 0.8276, 0.8798], ["O", "4b", 0.2285, 1.0022, 0.1192], ["O", "4b", 0.2442, 0.3454, 0.8913]], "relaxed_in": "r²SCAN+U (U = 1.7 eV on Mn and 2.5 eV on Fe)", "starting_structure": "a guess, made by putting other elements into another crystal's structure, and relaxing or resizing it with learned potentials"}, "ground_state": {"method": "r²SCAN+U", "program": "dft", "energy_above_hull_meV_per_atom": 35, "magnetic_order": "ferrimagnetic"}, "notes_on_the_results": {"notes": ["Since this calculation closes the gap, none of the figures below is given as a value.", "In this calculation it is a metal, although the ground state has a gap, so what follows are a metal's couplings and may be far from the insulator's. Its spins are Mn1 3.70, Mn2 3.17, Fe1 4.51 and Fe2 4.54 μB, with what they induce around them. The moments on O5 (0.19 μB) and O6 (0.13 μB) count as induced, and not as spins.", "The chief couplings in meV, each with the first atom's number of such neighbours and how their spins lie: Mn2–Mn2 −7.8 (1 at 2.79 Å, parallel), −2.8 (1 at 2.94 Å, parallel); Mn1–Mn2 +9.5 (2 at 2.93 Å, parallel), +7.7 (2 at 2.99 Å, parallel); Mn2–Fe2 −4.9 (1 at 3.16 Å, opposed), −46.1 (1 at 3.46 Å, opposed); Mn1–Fe2 −0.9 (1 at 3.27 Å, opposed), −23.0 (2 at 3.46 Å, opposed); Mn1–Fe1 −21.9 (2 at 3.28 Å, opposed); Mn2–Fe1 −23.4 (1 at 3.30 Å, opposed), −18.8 (1 at 3.36 Å, opposed), −41.0 (1 at 3.41 Å, opposed). They are chosen by strength, number and nearness, and the strongest left out is Mn1–Fe2 −33.6 (1 at 4.19 Å, opposed).", "All of one atom's couplings add up to: Mn1 +193, Mn2 +153, Fe1 +214, Fe2 +186 meV. In such a sum each counts as positive where it favours this order. The model fades them out between 7 and 14 Å, and each sum is of the faded ones, though the chief couplings are given whole. Couplings that aren't listed change these sums markedly. In the model, parallel spins lie 179 meV per spin above this order, with the structure held.", "In the model this order is stable against every small turn, so no spiral, canting or other order lies lower.", "In a classical Monte Carlo (UppASD) it orders at 482 K, against 702 K in mean field. The Curie–Weiss temperature is −721 K. In a ferrimagnet the Curie–Weiss temperature describes only the susceptibility far above the transition, and says little about the transition itself.", "Magnons, by UppASD's linear spin-wave theory without anisotropy: their band is 119 meV wide, and the long waves' energy doesn't go as the square of their wavevector, so no stiffness is given for them. The higher magnons would be broadened by the electrons' spin flips."]}, "run_times": {"this_property": ["r²SCAN single point (26 atoms, 72 k-points, spin-polarised, light settings): 46 s on 16 vCPUs (Intel Xeon).", "r²SCAN single point with exchange couplings (26 atoms, 450 k-points, spin-polarised): 4.9 h on 32 vCPUs (Intel Xeon).", "UppASD, classical Heisenberg Monte Carlo temperature scan with the model's ground state and spin waves (10 spins and 2,142 couplings per cell, supercells of some thousands of spins): 27 s on 16 vCPUs (AMD EPYC).", "Together these used 156 vCPU-hours."]}}